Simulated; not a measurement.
{"formula": "AgInSe2", "space_group": "I-42d", "property": "surface energy and band edges", "of": {"face": "(1 0 1)", "terminations": ["Ag, with Se at 0.68 Å and Ag at 1.36 Å beneath it as cut", "Se, with In at 0.65 Å, Se at 1.33 Å and In at 2.01 Å beneath it as cut"]}, "method": {"name": "r²SCAN+rVV10 on a slab, with HSE06 for the band edges that are marked so", "program": "dft", "known_error": "In our tests on ten faces, ionisation energies were on average 0.4 eV off in HSE06 and 0.8 in r²SCAN, and up to 1.1 and 1.7 too low (MgO), and seven faces' affinities 0.3 and 0.4 eV off on average, and up to 0.9 and 1.2; the surface energy is untested."}, "notes": ["The cut breaks 7.4 Ag–Se (2.64 Å) and 2.5 In–Se (2.60 Å) bonds per nm², for the two new faces together.", "The slab's two sides differ, so its energy and stress are their means, and any pair of numbers is in the order of the terminations.", "The slab is bare and stoichiometric. A learned potential (PET-OMat) chose its cut and starting positions, from which r²SCAN+rVV10 relaxed it, with its middle held. A reconstruction may have been missed.", "The remaining notes are on the crystal's structure and ground state.", "r²SCAN+rVV10 puts Cu's and Ag's filled d levels too high, so such a compound's gap is typically 0.6 to 1.1 eV too narrow, and can close."], "caution": "Some of these results are doubtful; see the notes after them.", "values": {"mean_surface_energy_J_per_m2": 0.46, "ionisation_energy_eV": [5.53, 5.65], "electron_affinity_eV": [5.16, 5.28], "ionisation_energy_hse06_eV": [5.85, 6.0], "electron_affinity_hse06_eV": [4.92, 5.07], "mean_tensile_surface_stress_averaged_over_directions_N_per_m": 0.2, "outer_atoms_move_out_from_slab_middle_A": [{"Ag": -1.03}, {"Se": -0.14}]}, "structure": {"cell": {"a": 6.124, "c": 11.774}, "sites": [["Ag", "4a", 0, 0, 0], ["In", "4b", 0, 0, 0.5], ["Se", "8d", 0.2556, 0.25, 0.125]], "relaxed_in": "r²SCAN+rVV10", "starting_structure": "a measured one from the Crystallography Open Database", "slab": {"atoms": 32, "thickness_A": 21.7, "surface_cell": {"a": 6.12, "b": 7.31, "gamma": 114.8}}}, "ground_state": {"method": "r²SCAN+rVV10", "program": "dft", "energy_above_hull_meV_per_atom": 0, "magnetic_order": "none"}, "notes_on_the_results": {"notes": ["Relaxing forms new Ag–Ag bonds of 2.91 Å.", "It moves Ag atoms by up to 1.2 Å, so the values are of a face that has rearranged, and may no longer end as it was cut."]}, "run_times": {"this_property": ["The learned potential PET-OMat, first guess at the structure, which DFT may not use (8 atoms): 9 s on 4 vCPUs (AMD EPYC).", "The learned potential PET-OMat, screening and relaxations of candidate slabs, 3 runs (at most 128 atoms): from 29 s (1 face) to 5.2 min (13 faces) on 16 vCPUs, summing to 6.4 min.", "r²SCAN+rVV10 single point, 10 runs: from 10 s (8 atoms, 160 k-points) to 4.8 min (40 atoms, 16 k-points, cell with vacuum) on 16 vCPUs, summing to 17 min.", "r²SCAN+rVV10 single point, 3 runs: from 29 s (8 atoms, 128 k-points) to 3.1 min (24 atoms, 9 k-points, cell with vacuum) on 4 vCPUs (AMD EPYC), summing to 4.1 min.", "r²SCAN+rVV10 relaxation in a fixed cell, 6 runs (cell with vacuum): from 2.8 min (24 atoms, 16 k-points, 5 steps) to 48 min (64 atoms, 8 k-points, 6 steps) on 16 vCPUs, summing to 79 min.", "r²SCAN+rVV10 single point with band energies, 3 runs (cell with vacuum): from 2.3 min (32 atoms, 20 k-points, bands at 20 k-points) to 8.9 min (64 atoms, 10 k-points, bands at 14 k-points) on 16 vCPUs (AMD EPYC), summing to 14 min.", "r²SCAN+rVV10 single point with band energies, 2 runs (8 atoms, bands at 1 k-point): 16 s (75 k-points) and 28 s (5×5×5 k-mesh) on 4 vCPUs (AMD EPYC).", "HSE06 single point, 4 runs: from 20 s (8 atoms, 75 k-points) to 9.1 min (24 atoms, 9 k-points, cell with vacuum) on 16 vCPUs (AMD EPYC), summing to 17 min.", "HSE06 single point (40 atoms, 3 k-points, cell with vacuum): 18 min on 32 vCPUs (Intel Xeon).", "Together these used 45 vCPU-hours.", "These runs were for 3 cuts of its faces together."]}}